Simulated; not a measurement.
{"material": "amorphous Ge₅₀Te₃₃Se₁₇", "nominal_atomic_percent": {"Ge": 50.0, "Se": 17.0, "Te": 33.0}, "how_its_cells_were_made": "A learned potential (a NEP) cooled 6 melts of about 100 atoms (starting temperature 1200 K) at 0.7 K/ps, under 0.3 GPa, and another, PET-MAD, annealed them. VASP, in r²SCAN+rVV10 without spin, then relaxed each glass's atoms and volume at 0 K. The melts were cooled under a load, which was chosen to bring six trial glasses near their measured densities. So fast a quench leaves more disorder than a real glass has, and the composition may really crystallise or unmix.", "cell": "Number 1 of 6. One cell's values scatter about the glass's.", "atoms_in_the_cell": {"Ge": 50, "Se": 17, "Te": 33}, "structure": {"method": "A learned potential's quench, last relaxed in r²SCAN+rVV10 by our DFT code.", "cubic_cell_side_angstrom": 14.16, "positions_angstrom": {"Ge": [[9.68, 3.32, 13.18], [6.48, 13.97, 9.7], [0.6, 0.75, 2.65], [0.04, 0.05, 10.83], [11.78, 5.05, 9.43], [6.29, 10.81, 4.22], [12.44, 0.43, 1.38], [11.94, 6.43, 13.43], [4.61, 1.8, 1.74], [0.29, 6.02, 3.62], [0.57, 11.28, 2.77], [3.98, 10.3, 7.8], [10.21, 13.6, 9.66], [7.58, 11.68, 6.2], [12.85, 7.44, 10.11], [6.16, 3.17, 5.59], [9.56, 8.18, 4.87], [6.91, 8.43, 1.45], [2.54, 2.85, 5.58], [7.0, 11.49, 9.81], [2.9, 2.32, 12.44], [3.73, 8.3, 3.99], [2.96, 8.89, 13.09], [3.94, 4.77, 8.93], [0.73, 8.49, 0.45], [7.59, 2.51, 3.59], [10.34, 3.89, 6.07], [6.42, 6.28, 11.88], [11.04, 2.3, 2.45], [0.28, 2.27, 6.52], [5.19, 2.54, 9.37], [12.99, 7.0, 1.47], [3.22, 5.03, 6.52], [11.47, 11.09, 1.33], [7.66, 12.6, 0.75], [1.48, 12.95, 7.81], [8.62, 3.11, 10.89], [1.71, 5.35, 9.95], [7.86, 6.29, 8.05], [13.23, 12.06, 4.96], [12.64, 4.67, 11.78], [2.47, 2.43, 3.05], [2.53, 12.92, 13.52], [13.32, 1.01, 8.45], [4.15, 6.1, 1.7], [11.06, 4.93, 2.51], [9.58, 9.16, 8.38], [6.37, 10.77, 13.49], [3.86, 13.29, 10.48], [10.74, 14.01, 13.37]], "Se": [[0.88, 4.47, 12.06], [7.71, 8.78, 13.32], [1.38, 8.95, 2.8], [9.3, 10.91, 10.23], [12.18, 8.94, 8.22], [4.44, 1.67, 6.44], [12.04, 2.78, 13.16], [0.93, 0.71, 13.09], [9.83, 11.67, 13.8], [0.44, 14.14, 4.96], [5.22, 5.32, 5.21], [7.98, 10.71, 2.42], [6.61, 10.13, 7.84], [9.26, 5.21, 4.13], [11.34, 12.95, 2.88], [4.06, 12.81, 7.98], [2.9, 1.57, 10.06]], "Te": [[7.83, 3.55, 7.61], [11.2, 8.73, 2.47], [4.96, 10.44, 11.27], [8.86, 1.7, 0.95], [11.07, 2.14, 9.17], [12.14, 12.72, 11.49], [8.29, 0.23, 11.69], [1.34, 7.95, 10.12], [6.68, 8.32, 4.92], [1.79, 4.64, 1.77], [9.22, 5.99, 10.42], [12.19, 13.02, 7.53], [6.13, 0.25, 3.22], [0.11, 4.7, 8.0], [5.94, 4.09, 1.56], [1.35, 11.93, 10.37], [5.4, 6.88, 9.38], [6.07, 3.5, 11.84], [7.94, 14.02, 7.41], [1.88, 7.13, 5.74], [3.86, 6.36, 13.12], [10.04, 10.68, 6.05], [4.74, 0.4, 13.54], [11.78, 8.71, 12.17], [9.56, 5.68, 0.25], [13.88, 11.04, 0.15], [4.51, 9.91, 1.07], [1.0, 10.57, 6.59], [13.17, 3.78, 4.56], [9.96, 1.48, 4.77], [11.44, 7.04, 6.56], [3.54, 10.88, 5.13], [2.49, 13.05, 2.1]]}}, "density": {"method": "The volume that VASP's r²SCAN+rVV10 gave after the learned potential's quench.", "known_error": "It was about 4% under the measured density in 32 chalcogenide glasses and films.", "g_per_cm3": 5.37}, "thermal_conductivity": {"method": "Calculated by the harmonic theory of Allen and Feldman, in r²SCAN+rVV10 without spin, by our plane-wave PAW DFT code. That relaxed the cell's atoms again at its volume, to 0.003 eV/Å, and found its force constants by perturbation theory, at 300 eV and Γ. They were interpolated to 4×4×4 wavevectors. The long-ranged forces of the Born charges are left out in this cell, where the filled and empty levels at that k-point, which may be a defect's, lie within 0.5 eV, and the levels there are smeared by 0.05 eV. A mode's diffusivity sums its couplings to the others by the heat flux, and we gave that sum's delta function a Gaussian's standard deviation of 0.35 meV, which is four spacings of the lower half of the modes. The modes have Bose–Einstein statistics, and the structure is frozen at every temperature. Anharmonicity, the long free paths of sound waves, any electrons' heat and a film's interfaces are left out.", "known_error": "It usually reads low, and it failed its check on changes. For about 35 chalcogenide glasses and films at room temperature, it gave a median of about 0.75 of the measured value, and 0.6 to 1.15 for eight in ten. Most bulk selenides read about 0.7, as did Ge₂Sb₂Te₅, the best-measured film, while one laboratory's films and two Te-rich glasses mostly read high. It followed the changes among bulk Ge–Ga–Se glasses, but among like tellurides it did worse than assuming none. Other temperatures are unchecked, and many such glasses soften or crystallise below 600 K.", "at_300_k_w_per_m_k": 0.198, "along_x_y_and_z_at_300_k_w_per_m_k": [0.22, 0.164, 0.209], "by_temperature_w_per_m_k": {"100 K": 0.18, "150 K": 0.191, "200 K": 0.195, "250 K": 0.197, "300 K": 0.198, "400 K": 0.199, "500 K": 0.199, "600 K": 0.2}}, "run_times": ["r²SCAN+rVV10 relaxation, perturbation theory and Allen–Feldman sums in our DFT code (100 atoms): 854 s on 16 vCPUs (AMD EPYC)."]}